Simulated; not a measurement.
{"formula": "TlBa2LaCu2O7", "space_group": "Pmm2", "property": "band gap and magnetic moments under pressure", "method": {"name": "r²SCAN, from cells of slightly less and more volume with the shape and atoms relaxed, at 0 K", "program": "dft", "known_error": "In our tests of r²SCAN on nine mostly stiff crystals without moments, the gap's dE/d ln V was on average 1.0 eV from the measured one and its dE/dP 7 meV per GPa, though a soft crystal's error per GPa can be many times that, and those tests say nothing of a magnet's slopes."}, "notes": ["The slopes leave out spin–orbit coupling, which can change them.", "The remaining notes are on the crystal's structure and ground state.", "r²SCAN can choose the wrong magnetic order, or give one to a crystal that really has none."], "caution": "Some of these results are doubtful; see the notes after them.", "structure": {"cell": {"a": 3.906, "b": 12.648, "c": 3.933}, "sites": [["Tl", "1a", 0, 0, 0], ["Ba", "2h", 0.5, 0.2039, 0.4414], ["La", "1d", 0.5, 0.5, 0.4418], ["Cu", "2g", 0, 0.3603, 0.9411], ["O", "1c", 0.5, 0, 0.3226], ["O", "2g", 0, 0.1654, 0.9241], ["O", "2g", 0, 0.3746, 0.441], ["O", "2h", 0.5, 0.3754, 0.9426]], "relaxed_in": "r²SCAN", "starting_structure": "a calculated one from the Materials Project"}, "values": {"gap_slope_with_pressure_meV_per_GPa": 0.9, "gap_slope_with_log_volume_eV": -0.09, "least_direct_gap_slope_with_log_volume_eV": -2.12, "log_moment_slope_with_log_volume": 0.12, "hydrostatic_bulk_modulus_GPa": 108}, "ground_state": {"method": "r²SCAN", "program": "dft", "energy_above_hull_meV_per_atom": 0, "band_gap_eV": 0.38, "band_gap_with_spin_orbit_eV": 0.37, "magnetic_order": "antiferromagnetic"}, "notes_on_the_results": {"notes": ["With 1% less and more volume (steps of 0.01 in ln V), and the shape and atoms relaxed, in the same magnetic order, the pressure changes by +1.11 and −1.05 GPa, which is a bulk modulus of 108 GPa. Each 1% of volume changes a by 0.24%, b by 0.46% and c by 0.29%.", "The r²SCAN gap changes by +1 meV when squeezed and by −1 meV when stretched, so dE/d ln V is −0.09 eV and dE/dP is 0.9 meV per GPa.", "The least direct gap changes by +22 meV when squeezed and by −21 meV when stretched, so its dE/d ln V is −2.12 eV and its dE/dP is 19.6 meV per GPa.", "The integral of the spin density's size, which is 0.11 μB per atom, changes by −0.13% when squeezed and by +0.11% when stretched, so d ln m/d ln V is 0.12.", "A slope of under 1 eV in the volume is within the method's error, so even its sign is unsure.", "The remaining notes are on the crystal's structure and ground state.", "Without a U, the gap in r²SCAN of a compound with moments on an open d shell can be several times too narrow."]}, "run_times": {"this_property": ["r²SCAN relaxation in a fixed cell, 6 runs (26 atoms, 100 k-points, spin-polarised): from 47 s (1 step) to 89 s (5 steps) on 16 vCPUs, summing to 6.4 min.", "r²SCAN single point with band energies, 3 runs (26 atoms, 100 k-points, bands at 23 k-points, spin-polarised): 26 to 57 s each on 16 vCPUs, summing to 2.0 min.", "Together these used 2.3 vCPU-hours."]}}